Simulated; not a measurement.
{"formula": "Ca2GaGeP", "space_group": "P2_1/m", "property": "effective masses", "method": {"name": "r²SCAN+rVV10 without spin–orbit coupling or phonons, as the bare bands' conductivity masses, averaged over each edge's carriers at 300 K", "program": "The DFT code and BoltzTraP2 26.3.1", "known_error": "Our tests don't cover masses that fail their checks, or that are from a gap under 0.1 eV."}, "caution": "Some of these results are doubtful; see the notes after them.", "values": {"electron_mass_mₑ": null, "hole_mass_mₑ": null}, "structure": {"cell": {"a": 7.187, "b": 4.098, "c": 8.721, "beta": 106.81}, "sites": [["Ca", "2e", 0.1724, 0.25, 0.3989], ["Ca", "2e", 0.229, 0.25, 0.969], ["Ga", "2e", 0.4988, 0.25, 0.7282], ["Ge", "2e", 0.6996, 0.25, 0.3042], ["P", "2e", 0.8285, 0.25, 0.8225]], "relaxed_in": "r²SCAN+rVV10", "starting_structure": "a calculated one from the Alexandria database"}, "ground_state": {"method": "r²SCAN+rVV10", "program": "dft", "energy_above_hull_meV_per_atom": 70, "magnetic_order": "none"}, "notes_on_the_results": {"notes": ["Carrier masses, by BoltzTraP2 on the DFT code's bands in r²SCAN+rVV10 without spin–orbit coupling, whose gap is 0.06 eV. They are averaged over the carriers in all of a band edge's valleys at 300 K, with one relaxation time. Below, k is in the reciprocal axes of the conventional cell. The figures in these notes are only a guide, and aren't given as values.", "Electrons, whose edge lies at a point near k = (0.27, 0.46, −0.15): 0.27 mₑ along b, 0.49 at 15° from the normal to the bc plane and 1.21 at 15° from c, with a harmonic mean of 0.46. Their density-of-states mass, with all bands and valleys, is 1.66 mₑ. At the edge's own wavevector, the next band lies 0.10 eV higher. Among the states within 0.1 eV of the edge, that vertical distance falls to zero.", "Holes, whose edge lies at Γ: 0.082 mₑ along b, 0.77 at 4° from the normal to the ab plane and 0.89 at 4° from a, with a harmonic mean of 0.21. Their density-of-states mass, with all bands and valleys, is 0.36 mₑ. At the edge's own wavevector, the next band lies 0.78 eV lower. Among the states within 0.1 eV of the edge, that vertical distance falls to about 0.65 eV.", "With a gap under 0.1 eV the masses are unsure, since a slight error in the levels could close it, or change a light mass greatly.", "The remaining notes are on the crystal's structure and ground state.", "In r²SCAN+rVV10, a gap as narrow as this crystal's is often half the real one, or less."]}, "run_times": {"this_property": ["r²SCAN+rVV10 single point with band energies, 6 runs (10 atoms, 96 k-points): from 11 s (bands at 63 k-points) to 25 s (bands at 251 k-points) on 16 vCPUs (AMD EPYC), summing to 95 s.", "r²SCAN+rVV10 single point with band energies (10 atoms, 96 k-points, bands at 1 k-point): 10 s on 4 vCPUs (AMD EPYC).", "BoltzTraP2, band interpolation and Boltzmann transport (10 atoms, 3 bands, 688 irreducible k-points): 22 s on 4 vCPUs (AMD EPYC).", "Together these used 27 vCPU-minutes."]}}